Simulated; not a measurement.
{"formula": "FrZnNiF6", "space_group": "Imma", "property": "altermagnetism and spin splitting", "method": {"name": "r²SCAN+U (U = 2.4 eV on Ni)", "program": "dft", "known_error": "Its classing of a given order agreed with a second analysis for all 137 antiferromagnets in our tests, so it is as sure as the calculated order and structure."}, "notes": ["The values leave out spin–orbit coupling.", "The remaining notes are on the crystal's structure and ground state.", "Nearly all the compounds of Fr from which the hull is built are copies of like elements' compounds, so a missing competing phase is likelier than usual.", "In our tests on five chlorides and bromides, the gap in r²SCAN with a U was up to 1.5 eV too narrow. We have tested no fluoride, whose gap may be several eV too narrow.", "r²SCAN+U can choose the wrong magnetic order, or give one to a crystal that really has none."], "values": {"is_altermagnet": false, "largest_spin_moment_within_a_sphere_μB": 0.96, "best_other_order_less_best_altermagnet_meV_per_magnetic_atom": -2.5}, "structure": {"cell": {"a": 7.151, "b": 7.479, "c": 10.137}, "sites": [["Fr", "4e", 0, 0.25, 0.6287], ["Zn", "4c", 0.25, 0.25, 0.25], ["Ni", "4a", 0, 0, 0], ["F", "4e", 0, 0.25, 0.3252], ["F", "4e", 0, 0.25, 0.9358], ["F", "16j", 0.1821, 0.0505, 0.1207]], "relaxed_in": "r²SCAN+U (U = 2.4 eV on Ni)", "starting_structure": "a guess, made by putting other elements into another crystal's structure, with its cell estimated from like compounds, by learned potentials and a fit to DFT's volumes"}, "ground_state": {"method": "r²SCAN+U", "program": "dft", "energy_above_hull_meV_per_atom": 1, "magnetic_order": "antiferromagnetic"}, "notes_on_the_results": {"notes": ["In the calculated order, spins are opposed in all of the Ni–Ni pairs at 3.74 Å. The real crystal's pattern can be another.", "It isn't an altermagnet, since a translation takes one spin's atoms to the other's, which makes the two spins' bands the same at every k-point. Of the orders that were searched, the best altermagnet lies 2.5 meV per Ni higher. That compares the best order of each sort on the structure and k-points of the search's rougher runs, and so leaves out what each gains by relaxing."]}}